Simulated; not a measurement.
{"molecule": "BHCl", "what": "The cross section and rate for the ionisation of chlorohydridoboron by electrons, with its polarisability, in the gas", "formula": "HBCl", "about": "Each species is calculated as one molecule in vacuum, in its lowest form found. Molecules are chosen to fill series, and some have never been made.", "series": ["The ions of MHCl, in the gas", "The ions of BClX, in the gas", "The ions of BHX, in the gas", "The ions of BHₙCl, in the gas", "The ions of BH₂₋ₙClₙ, in the gas", "The ions of BHClₙ, in the gas"], "method": {"structure": "The lowest form found of the neutral, a doublet, from starts that the learned potential OrbMol-v2 proposed. It was relaxed in ωB97X-D3(BJ), in PySCF.", "cross_section": "The binary-encounter-Bethe (BEB) model of Kim and Rudd (Phys. Rev. A 50, 3954), a formula with no fitted constant, on the binding and kinetic energies of Hartree–Fock orbitals from PySCF 2.15.1. Those are in def2-TZVP. The level with the largest share (97%) of the orbital that ωB97X-D3(BJ)'s ion lacks is moved to ωB97M-V's vertical ionisation energy, as is any that lies above that, and the others keep Hartree–Fock's energies, which are often too deep. The rates depend strongly on those levels, so they're rougher than the peak. It's the total over all the ions that a collision gives, but leaves out excitation followed by autoionisation. Orbitals of like energies are listed together. Atoms beyond Ne have that basis uncontracted, and SBKJC core potentials, after Huo and Kim (Chem. Phys. Lett. 319, 576). Ionisation from those cores is left out.", "on_G₀W₀'s_levels": "The same sum, on ωB97X-D3(BJ)'s orbitals in that basis, with their binding energies from PySCF's G₀W₀ (density-fitted, by analytic continuation), and with no level moved. Each estimates a band of the photoelectron spectrum, without spin–orbit coupling, though beyond about 20 eV a real band often breaks up into satellites. Levels that DFT puts deeper than 40 eV only keep DFT's energies, and are marked so. A level's make-up is Löwdin's, in the free atoms' orbitals. Each spin has levels of its own, which only roughly stand for the ion's multiplets.", "dipole_and_polarisability": "ωB97M-V without its VV10 term, in PySCF, with all electrons in x2c-TZVPPall and diffuse functions. The polarisability is the electronic part alone, from the dipole in small static fields."}, "checks_against_measurements": ["On 13 measured peak cross sections of main-group molecules (etchants, CO2 and halides of Si, Ga, Ge and Sn), BEB on Hartree–Fock's levels is off by a mean of 1.54 Å² (20.6%), and it misses the limits that were set beforehand (20% in values, 50% in their differences, and 85% of those with the right sign). Its mean signed error is -9.8%, and its largest is 3.71 Å². Its differences between related molecules are 38% off, and 10 of the 11 that are clearly not zero have the right sign. On those 13, BEB on G₀W₀'s levels is off by 22.7%, and misses the limits too. On 7 more (alcohols, oxides of nitrogen and C2H2), which are too few to judge, the two are off by 12.5% and 20.6%, or 16.1% and 19.5% with a rough value for SiMe4.", "The rates, and the cross sections away from the peak, aren't checked.", "On 240 measured photoelectron bands up to 20 eV, of 50 small closed-shell molecules with no metal (matched in order), G₀W₀ is off by a mean of 0.24 eV (1.6%) and at most 1.0 eV, which passes the limit of 3% that was set beforehand. On 58 measured first bands of closed shells, many with heavy atoms, G₀W₀ is off by a mean of 0.15 eV (1.3%) and at most 0.5 eV, which passes the limit of 3% that was set beforehand. Radicals' aren't checked.", "On 16 measured polarisabilities (of hydrides, halides, three metallocenes and OsO4), ωB97M-V is off by a mean of 0.31 Å³ (3.6%), which passes the limit of 6% that was set beforehand, as do its trends. It had no case like this one, so this counts as unchecked."], "vertical_ionisation_energy_eV": {"ωB97M-V": 8.59, "PBE0-D3(BJ)": 8.85, "r²SCAN-D4": 8.89, "B2GP-PLYP-D3(BJ)": 8.7, "CCSD(T)": 8.66}, "Hartree–Fock_orbitals_[binding_eV,kinetic_eV,electrons]": [[9.6, 24.8, 1, "moved to the ionisation energy"], [13.0, 23.3, 1], [13.6, 22.2, 2], [13.9, 23.2, 1], [15.0, 22.7, 1], [15.6, 22.5, 1], [18.0, 24.9, 1], [19.1, 25.7, 1], [30.8, 15.8, 2], [208.9, 296.9, 2]], "BEB_cross_section_Å²": {"10 eV": 0.159, "12 eV": 0.379, "15 eV": 0.871, "20 eV": 2.18, "30 eV": 3.98, "50 eV": 5.33, "70 eV": 5.52, "100 eV": 5.25, "200 eV": 4.02, "500 eV": 2.29, "1000 eV": 1.37}, "its_peak": {"eV": 68, "Å²": 5.52}, "BEB_rate_coefficient_for_Maxwellian_electrons_m³_per_s": {"kT = 2 eV": {"value": 2.1e-16, "with_the_methods'_highest_and_lowest_ionisation_energies": [1.7e-16, 2.1e-16]}, "kT = 3 eV": {"value": 1.4e-15, "with_the_methods'_highest_and_lowest_ionisation_energies": [1.3e-15, 1.4e-15]}, "kT = 5 eV": {"value": 8.2e-15, "with_the_methods'_highest_and_lowest_ionisation_energies": [7.7e-15, 8.2e-15]}, "kT = 10 eV": {"value": 4.1e-14, "with_the_methods'_highest_and_lowest_ionisation_energies": [3.9e-14, 4.1e-14]}}, "on_G₀W₀'s_levels": {"G₀W₀_levels_[binding_eV,kinetic_eV,electrons,make-up]": [[8.9, 25.0, 1, "51% B 2p, 20% Cl 3p"], [12.8, 23.5, 1, "82% Cl 3p"], [13.3, 22.8, 3, "84% Cl 3p"], [14.6, 22.7, 1, "43% Cl 3p, 24% H 1s"], [15.0, 22.7, 1, "45% Cl 3p, 24% B 2p"], [17.2, 25.9, 1, "42% Cl 3p, 27% B 2s"], [17.8, 26.4, 1, "37% Cl 3p, 32% B 2s"], [26.5, 16.1, 2, "77% Cl 3s"], [188.5, 296.4, 2, "100% B 1s", "DFT's"]], "BEB_cross_section_Å²": {"10 eV": 0.114, "12 eV": 0.319, "15 eV": 0.877, "20 eV": 2.29, "30 eV": 4.19, "50 eV": 5.6, "70 eV": 5.79, "100 eV": 5.5, "200 eV": 4.19, "500 eV": 2.38, "1000 eV": 1.42}, "its_peak": {"eV": 66, "Å²": 5.79}, "BEB_rate_coefficient_for_Maxwellian_electrons_m³_per_s": {"kT = 2 eV": 1.8e-16, "kT = 3 eV": 1.3e-15, "kT = 5 eV": 8.3e-15, "kT = 10 eV": 4.2e-14}, "agreement": "Its first level, at 8.88 eV, is 3% above ωB97M-V's vertical ionisation energy. Its peak is 5% above that on Hartree–Fock's levels, and its rate at kT = 3 eV is 4% below theirs."}, "in_ωB97M-V": {"dipole_moment_D": 0.5, "mean_polarisability_Å³": 4.85}, "atoms_in_ωB97X-D3(BJ)_Å": "B 0.000 0.000 0.000; H -1.123 -0.252 0.319; Cl 0.939 -0.989 -1.038", "run_times": ["ωB97X-D3(BJ) relaxations of a neutral species, with its vibrations, and its single points in four functionals and with spin–orbit coupling, and its ions at that structure, its Hartree–Fock orbitals and its dipole in small fields, in PySCF (3 atoms): 79 s on 4 vCPUs (AMD EPYC).", "ωB97X-D3(BJ) single points of a neutral and its cation, with the neutral's Hartree–Fock orbitals and G0W0 levels, in PySCF (3 atoms): 12 s on 4 vCPUs (AMD EPYC)."]}